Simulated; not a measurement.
{"formula": "Zn2FeIrO6", "space_group": "P2_1/c", "property": "plasma frequency and Fermi velocity", "method": {"name": "r²SCAN+U (U = 2.5 eV on Fe)", "program": "The DFT code and BoltzTraP2 26.3.1", "known_error": "In our tests on 28 metals, its plasma frequencies missed the measured ones by 13% in the median and were mostly too high, most of all in the magnets Fe and FeSn, at 1.7 and 2.6 times the measured."}, "notes": ["BoltzTraP2 interpolated the bands from 735 irreducible k-points. The sums over the Fermi surface are at 300 K, without spin–orbit coupling. The plasma frequency is Drude's, unscreened. All electrons are taken to have one mean free path λ, which isn't calculated. Correlations that make electrons heavier are left out.", "These figures depend on the U, and this method can leave a real Mott insulator metallic.", "These are the figures of the magnetic order that is given, and can change much with that order.", "The remaining notes are on the crystal's structure and ground state.", "The ground state's two gaps alone don't show whether spin–orbit coupling has inverted the bands.", "The magnetic orders were compared without spin–orbit coupling, which is strong on Ir, and can change which is lowest.", "r²SCAN+U can choose the wrong magnetic order, or give one to a crystal that really has none."], "caution": "Some of these results are doubtful; see the notes after them.", "structure": {"cell": {"a": 5.152, "b": 5.153, "c": 9.162, "beta": 123.7}, "sites": [["Zn", "4e", 0.2536, 0.0331, 0.7454], ["Fe", "2a", 0, 0, 0], ["Ir", "2d", 0.5, 0, 0.5], ["O", "4e", 0.1091, 0.1768, 0.4347], ["O", "4e", 0.2678, 0.6819, 0.4327], ["O", "4e", 0.3737, 0.0866, 0.2551]], "relaxed_in": "r²SCAN+U (U = 2.5 eV on Fe)", "starting_structure": "a calculated one from the Alexandria database"}, "values": {"plasma_frequency_eV": 0.36, "rms_fermi_velocity_1e5_m_per_s": 0.78, "resistivity_times_mean_free_path_1e-16_ohm_m2": 326, "lowest_plasma_frequency_eV": 0.32, "highest_plasma_frequency_eV": 0.4, "resistivity_times_mean_free_path_along_best_axis_1e-16_ohm_m2": 247, "resistivity_times_mean_free_path_along_worst_axis_1e-16_ohm_m2": 478, "spin_polarisation_of_current_percent": 100}, "ground_state": {"method": "r²SCAN+U", "program": "dft", "energy_above_hull_meV_per_atom": 89, "magnetic_order": "ferrimagnetic"}, "notes_on_the_results": {"notes": ["The plasma frequency is 0.40 eV at 20° from c, 0.36 at 20° from the normal to the bc plane and 0.32 along b, with a root mean square of 0.36.", "The resistivity times λ is 247 × 10⁻¹⁶ Ω m² at 2° from [10−1], 325 at 21° from the normal to the bc plane and 478 along b, with a harmonic mean of 326.", "The mean plasma frequency is 0.36 eV for the majority spin and 0.00 eV for the minority spin, which add in squares. In these sums the two spins have 0.08 and 0.00 states per eV and atom. With one relaxation time, the current's spin polarisation is 100%, in favour of the majority spin.", "In this method it has few carriers, whose number rests on a slight overlap of the bands, so these figures are only rough.", "The remaining notes are on the crystal's structure and ground state.", "The crystal comes out as a metal with its U, which suits insulators: a U favours moments, and an order of charges or orbitals that would open a gap can be missed."]}, "run_times": {"this_property": ["r²SCAN+U single point with band energies, 6 runs (20 atoms, 480 k-points, spin-polarised): from 38 s (bands at 112 k-points) to 1.7 min (bands at 367 k-points) on 16 vCPUs, summing to 6.8 min.", "BoltzTraP2, band interpolation and Boltzmann transport, 3 runs (20 atoms, 8 bands): from 6 s (112 irreducible k-points) to 9 s (735 irreducible k-points) on 4 vCPUs (Intel Xeon), summing to 22 s.", "Together these used 1.8 vCPU-hours."]}}